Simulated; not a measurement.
{"formula": "IrGe", "space_group": "Pnma", "property": "shifts of the vibrations at Γ with pressure", "method": {"name": "harmonic modes at Γ, from force constants by perturbation theory in r²SCAN, in cells with 2% less and more volume, with the shape and atoms relaxed", "program": "The DFT code, with our own scripts for the modes and their slopes", "known_error": "In our only test on a metal, Sb, the slope was nearly twice the measured one, while in 14 insulators without moments, half of 62 measured slopes, all under 10 cm⁻¹ per GPa, were met within 0.4."}, "notes": ["A Grüneisen parameter is −d ln ν/d ln V, and a slope is that times the frequency over the bulk modulus, both at zero pressure and 0 K.", "In our tests, two codes' Grüneisen parameters differed by up to 0.15 for lines above 170 cm⁻¹, and mostly by up to 0.4 for those from 90 to 150, and none under 90 was compared. For a line near 90 cm⁻¹ that pressure softens fast, they were −5.9 and −4.4.", "The k-points can move a metal's low modes far: in our tests a denser mesh raised one by half in one metal, and made a large imaginary one real in another.", "The values leave out spin–orbit coupling."], "caution": "Some of these results are doubtful; see the notes after them.", "values": {"highest_mode_slope_cm-1_per_GPa": 1.7, "highest_mode_gruneisen_parameter": 1.17, "least_gruneisen_parameter_of_modes_from_50_cm-1": 1.15, "modes": [{"frequency_cm-1": 69, "symmetry": "B1g", "allowed_in": "Raman", "gruneisen_parameter": 2.2, "slope_cm-1_per_GPa": 0.8, "kinetic_energy_and_motion": "Ir 81%, Ge 19%"}, {"frequency_cm-1": 82, "symmetry": "Ag", "allowed_in": "Raman", "gruneisen_parameter": 3.2, "slope_cm-1_per_GPa": 1.4, "kinetic_energy_and_motion": "Ir 99%"}, {"frequency_cm-1": 103, "symmetry": "Ag", "allowed_in": "Raman", "gruneisen_parameter": 1.8, "slope_cm-1_per_GPa": 1.0, "kinetic_energy_and_motion": "Ir 72%, Ge 28%"}, {"frequency_cm-1": 187, "symmetry": "Ag", "allowed_in": "Raman", "gruneisen_parameter": 3.18, "slope_cm-1_per_GPa": 3.3, "kinetic_energy_and_motion": "Ge 82%, Ir 18%; stretches Ir–Ge"}, {"frequency_cm-1": 202, "symmetry": "Au", "allowed_in": "neither Raman nor infrared", "gruneisen_parameter": 1.15, "slope_cm-1_per_GPa": 1.3, "kinetic_energy_and_motion": "Ge 95%; stretches Ir–Ge"}, {"frequency_cm-1": 216, "symmetry": "B1g", "allowed_in": "Raman", "gruneisen_parameter": 1.97, "slope_cm-1_per_GPa": 2.4, "kinetic_energy_and_motion": "Ge 81%, Ir 19%; stretches Ir–Ge"}, {"frequency_cm-1": 217, "symmetry": "B2g", "allowed_in": "Raman", "gruneisen_parameter": 2.25, "slope_cm-1_per_GPa": 2.7, "kinetic_energy_and_motion": "Ge 70%, Ir 30%; stretches Ir–Ge"}, {"frequency_cm-1": 226, "symmetry": "Ag", "allowed_in": "Raman", "gruneisen_parameter": 1.61, "slope_cm-1_per_GPa": 2.0, "kinetic_energy_and_motion": "Ge 89%; stretches Ir–Ge"}, {"frequency_cm-1": 252, "symmetry": "B2g", "allowed_in": "Raman", "gruneisen_parameter": 1.22, "slope_cm-1_per_GPa": 1.7, "kinetic_energy_and_motion": "Ge 84%, Ir 16%; stretches Ir–Ge"}, {"frequency_cm-1": 264, "symmetry": "B3u", "allowed_in": "infrared", "gruneisen_parameter": 1.17, "slope_cm-1_per_GPa": 1.7, "kinetic_energy_and_motion": "Ge 98%; stretches Ir–Ge"}], "other_modes_as_cm-1_and_gruneisen_parameter": [[82, 3.4], [90, 2.0], [103, 4.2], [133, 2.2], [144, 2.4], [150, 2.4], [167, 3.6], [195, 1.92], [199, 1.9], [209, 1.33], [244, 1.79]], "bulk_modulus_GPa": 181, "percent_change_of_axes_for_1_percent_of_volume": {"a": 0.12, "b": 0.61, "c": 0.27}}, "structure": {"cell": {"a": 5.573, "b": 3.562, "c": 6.294}, "sites": [["Ir", "4c", 0.0014, 0.25, 0.2093], ["Ge", "4c", 0.193, 0.25, 0.5772]], "relaxed_in": "r²SCAN", "starting_structure": "a measured one from the Crystallography Open Database"}, "ground_state": {"method": "r²SCAN", "program": "dft", "energy_above_hull_meV_per_atom": 0, "magnetic_order": "none"}, "notes_on_the_results": {"notes": ["If it's really a metal, free electrons largely hide the infrared lines.", "A separate calculation of its harmonic spectrum, by frozen waves, found no imaginary mode at its own wavevectors.", "The remaining notes are on the crystal's structure and ground state.", "Learned potentials relaxed some other structures of this formula and put them higher, and DFT didn't calculate them, so one may still be lower."]}, "run_times": {"this_property": ["r²SCAN relaxation in a fixed cell, 8 runs (8 atoms, 672 k-points): from 11 s (1 step) to 35 s (5 steps) on 16 vCPUs, summing to 3.2 min.", "r²SCAN DFPT Γ-point phonons with their ground state, 3 runs (8 atoms, 672 k-points): 5.5 to 8.6 min each on 16 vCPUs (AMD EPYC), summing to 21 min.", "Together these used 6.5 vCPU-hours."]}}